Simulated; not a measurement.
{"property": "capture of carriers at a defect's level", "host": "4H-SiC", "formula": "SiC", "space_group": "P6_3mc", "defect": "Be on a site of C", "symbol": "Be_C", "level": "(+4/+3)", "lies_on": "the quasi-cubic site of C", "series": ["Capture at the levels of Be_C in 4H-SiC", "Capture at the (+4/+3) level of Be_C in 4H-SiC, alone and with a neighbouring defect", "Capture at the (+4/+3) level of defects on a site of C in 4H-SiC", "Capture at the (+4/+3) level of Be on a group-IV site, in several hosts"], "method": "Every value is calculated by DFT, and not measured, in our plane-wave PAW DFT code. Each is under its method's name: the screened hybrid HSE06; DD-r²SCAN, which is r²SCAN with a share of 1/ε∞ = 0.151 of unscreened exact exchange; the middle-range hybrid HISS; or plain r²SCAN, whose gap is too narrow. The cell has 160 sites, on r²SCAN's lattice, with a shifted 2×2×2 k-mesh and smooth cutoffs centred on 390 eV (HSE06, DD-r²SCAN, HISS and r²SCAN). Each charge's start came from a search of many sites, shapes and spins in r²SCAN and HSE06. HSE06 relaxed those starts. To find two states that a downhill path joins, one charge's structure is then given the other charge and relaxed. Each method relaxed both states at those spins, and followed each along the line through the minima, with closed shells kept unpolarised. Lower electronic states were searched for at both minima's structures, and not at the other points. The points take a looser SCF tolerance than the default, which moved a test's energy by under 0.2 meV. Where the carrier leaves its orbital on the defect, the difference of the two curves is extended as a straight line. Levels have Kumagai and Oba's correction (Phys. Rev. B 89, 195205), and count from that method's own band edges. The ions beyond the cell are added, as a second vibration that a point charge displaces, to the relaxation energies, Huang–Rhys factors, light, barriers and cross-sections. Cross-sections follow Alkauskas, Yan and Van de Walle (Phys. Rev. B 90, 075202), on each method's anharmonic curves. All take HSE06's electron–phonon coupling with the bands within 26 meV of the edge, uncorrected for the cell's charge, and a point charge's Sommerfeld factor at HSE06's harmonic mean mass. That analysis is by our own code. There is no spin–orbit coupling, dispersion term, vibrational entropy or narrowing of the gap by vibrations.", "lab_check": {"result": "This kind missed most of the marks that were set before it was compared with measurements. Only its levels passed. The figures are HSE06's, mostly for Si, Ge and GaN, and no gate oxide or silicon nitride was checked.", "levels": "Passed in HSE06 and DD-r²SCAN, and missed in the other two. 55 of 57 were found, and missed by 0.13 eV on average (10% of the gap), and by up to 0.67. DD-r²SCAN's missed by 0.13, HISS's by 0.18 and r²SCAN's by 0.28. Differences within a host missed by 0.14 eV, which is 90% of their mean size, though those over 0.2 eV had the right sign in 93% of pairs. The only three in oxides (Ga₂O₃ and ZnO) were all about 0.4 eV too shallow (34 to 71% of their depth). HSE06's gaps of GaN and AlN are 8% too narrow, and the other hybrids' 5 to 16% too wide. Oxides' gaps may be further off.", "relaxation_energies": "Missed. 20 were too large by 0.17 eV on average (53% of the measured mean), as an offset and not a factor, and the other hybrids' were larger still. In GaN about 0.07 eV of that comes from how the measured ones are defined. Changes within a host were good to 28%, and those over 0.1 eV had the right sign in 96% of pairs. Ten phonon energies were 37% too low, largely as they leave out the ions beyond the cell.", "light": "Missed. All 16 energies were too low, by 0.45 eV on average (17%; DD-r²SCAN's missed by 12% and HISS's by 11%) and by up to 1.3 in ZnO, though changes over 0.2 eV within a host all had the right sign. Ten widths in GaN were within 11% on average, but their order was unreliable.", "cross_sections": "Missed badly. 30 of 44 got a value. The 16 that release under three times their relaxation energy were off by a median factor of 10, and by up to 10⁵. The other 14 were off by a median factor of about 6,000, and by up to 10¹⁰ or more, nearly all too low, as were all 7 at attractive centres.", "barriers": "Missed. The cross-sections' own had a value for only 11, which missed by 0.02 eV on average, or as much as their size. Of the 16 classical barriers on the curves, 8 were under 0.1 eV, and the rest were 0.12 to 2.3 eV. So a high barrier or a small cross-section here doesn't show that the real capture is slow."}, "known_error": "A random sample, of 69 levels of 25 defects, was repeated in HSE06 in a cell about twice as large, at one k-point. In gaps over 2 eV the levels moved by 0.3% of the gap on average, the relaxation energies by 1.5% of their mean and the barriers by 5% of theirs. In narrower gaps those were 1.3%, 7% and 27%, the last mostly in a few cases. Cross-sections typically moved under twofold, but at worst by over 10⁵ (in Ge). By the later, fuller set of those repeats, about one in nine distances between the minima, and one in seven Huang–Rhys factors, moved by 10% or more. Searching 26 crossings in all coordinates changed their barriers by about 20% of their mean, and lowered 5 by over 0.1 eV. In a small cell, VASP's HSE06 repeated 172 sums of the two relaxation energies to 0.3% of their mean in the wider gaps, and to 0.5% in the narrower. In one more it ended in another electronic state, and was 55% higher. A barrier that rests on an extended curve is rough. Searching 47 defects again, with three times the random moves, found a state that was over 0.1 eV lower at 5 of their 154 stable charges (3%), all in oxides.", "definitions": "Q is the mass-weighted distance along the straight line from the higher charge's minimum (x = 0) to the lower's (x = 1). A charge's relaxation energy is its energy at the other's structure above its own minimum. Its phonon energy is from the cell's curvature along Q about that minimum, and its Huang–Rhys factor counts the phonons in its relaxation. A barrier on the curves is the least classical energy at which the two states meet, with the carrier at its band's edge. Tunnelling or a crossing off the line can make a real activation energy far lower, and a repulsive centre's field adds to it. Marcus's is (released − λ)²/4λ, for the mean relaxation energy λ, where the two are within twofold. A capture is inverted if it releases more than the final charge's relaxation energy. Light's energies are vertical ones, between the level and that band's edge. They're given where they lie in the gap and both charges keep the carrier on the defect, and don't show that it glows. A width is at half height, for a Gaussian. It takes one vibration along the line for all those in the cell, and so is narrower than they would give wherever soft and stiff ones both take part. A cross-section is for direct capture by many phonons alone, into one final structure, and is the coefficient over √(3kT/m), with the density-of-states mass. It leaves out capture through excited or hydrogen-like states, other vibrations, Auger capture and light, so a real one can be far larger. The carrier is taken to be in its band, though many oxides trap holes by themselves. A host's atom between the sites, with an empty site beside it, has sometimes just swung aside by about 1 Å, with its bonds whole. A small v is a vacancy.", "notes_with_values_in_HSE06_unless_they_name_another_method": ["Some of these results are doubtful; see the notes after them."], "band_gap_eV": {"HSE06": 3.14, "DD-r²SCAN": 3.5, "HISS": 3.68, "r²SCAN": 2.61}, "level_above_valence_band_eV": {"HSE06": 0.74, "DD-r²SCAN": 0.81, "HISS": 1.07, "r²SCAN": 0.29}, "distance_between_the_minima_u½Å": {"HSE06": 1.5, "DD-r²SCAN": 1.45, "HISS": 1.34, "r²SCAN": 1.43}, "longest_move_of_an_atom_Å": {"HSE06": 0.17, "DD-r²SCAN": 0.17, "HISS": 0.17, "r²SCAN": 0.16}, "part_of_each_relaxation_energy_from_ions_beyond_the_cell_eV": 0.09, "states": [{"charge": 4, "net_spin_μB": 0, "structure_in_HSE06": "A 4-fold site of C is empty, 1.88 Å from the Be.", "relaxation_energy_eV": {"HSE06": 0.57, "DD-r²SCAN": 0.56, "HISS": 0.55, "r²SCAN": 0.51}, "phonon_energy_meV": {"HSE06": 42, "DD-r²SCAN": 44, "HISS": 46, "r²SCAN": 42}, "Huang_Rhys_factor": {"HSE06": 12.0, "DD-r²SCAN": 12.0, "HISS": 11.0, "r²SCAN": 11.0}}, {"charge": 3, "net_spin_μB": 1, "structure_in_HSE06": "One Be lies between the sites, with 3 C at 1.82 to 1.83 Å and 6 Si at 2.27 to 2.38 Å. A 4-fold site of C is empty, 1.90 Å from the Be.", "relaxation_energy_eV": {"HSE06": 0.5, "DD-r²SCAN": 0.52, "HISS": 0.54, "r²SCAN": 0.48}, "phonon_energy_meV": {"HSE06": 42, "DD-r²SCAN": 44, "HISS": 48, "r²SCAN": 42}, "Huang_Rhys_factor": {"HSE06": 11.0, "DD-r²SCAN": 11.0, "HISS": 10.0, "r²SCAN": 10.0}}], "electron_capture": {"reaction": "Be_C(+4) + e⁻ → Be_C(+3)", "centre": "attractive", "energy_released_eV": {"HSE06": 2.4, "DD-r²SCAN": 2.69, "HISS": 2.61, "r²SCAN": 2.32}, "barrier_rests_on_an_extended_curve_in": "DD-r²SCAN, HISS and r²SCAN", "barrier_on_the_curves_eV": {"HSE06": "not found, as too few points count", "DD-r²SCAN": "over 2.5", "r²SCAN": "over 2.5"}, "Marcus's_barrier_eV": {"HSE06": 1.62, "DD-r²SCAN": 2.13, "HISS": 1.95, "r²SCAN": 1.68}, "emitted_light_eV": {"HSE06": 1.9, "DD-r²SCAN": 2.17, "HISS": 2.07, "r²SCAN": 1.84}, "its_width_at_0_K_eV": {"HSE06": 0.34, "DD-r²SCAN": 0.35, "HISS": 0.39, "r²SCAN": 0.34}, "absorbed_light_that_frees_the_carrier_eV": {"HSE06": 2.97, "DD-r²SCAN": 3.25, "HISS": 3.17}, "doubts_on_the_cross_section": "An attractive centre often captures much faster through its hydrogen-like states.", "direct_multiphonon_cross_section_at_300_K_cm²": {"DD-r²SCAN": "under 1e-24", "HISS": "under 1e-24", "r²SCAN": "under 1e-24"}, "in_HSE06": {"coupling_eV_per_u½Å": 0.045, "coupling_taken_at": "Be_C(+3)", "Sommerfeld_factor_at_300_K": 38.0}}, "hole_capture": {"reaction": "Be_C(+3) + h⁺ → Be_C(+4)", "centre": "repulsive", "energy_released_eV": {"HSE06": 0.74, "DD-r²SCAN": 0.81, "HISS": 1.07, "r²SCAN": 0.29}, "barrier_on_the_curves_eV": {"HSE06": 0.01, "DD-r²SCAN": 0.03, "r²SCAN": 0.03}, "Marcus's_barrier_eV": {"HSE06": 0.02, "DD-r²SCAN": 0.03, "HISS": 0.12, "r²SCAN": 0.02}, "emitted_light_eV": {"HSE06": 0.17, "DD-r²SCAN": 0.25, "HISS": 0.51}, "absorbed_light_that_frees_the_carrier_eV": {"HSE06": 1.24, "DD-r²SCAN": 1.34, "HISS": 1.61, "r²SCAN": 0.76}, "doubts_on_the_cross_section": "A point charge overstates the repulsion of so heavy or weakly screened a carrier.", "direct_multiphonon_cross_section_at_300_K_cm²": {"HSE06": 1.4e-21, "DD-r²SCAN": 9.6e-22, "HISS": 1.2e-22, "r²SCAN": 5.9e-22}, "its_range_among_the_hybrids_in_decades": 1.1, "in_HSE06": {"coupling_eV_per_u½Å": 0.028, "coupling_taken_at": "Be_C(+4)", "Sommerfeld_factor_at_300_K": 2.9e-07, "coefficient_at_300_K_cm³_per_s": 1.3e-14, "cross_section_cm²": {"150 K": 1.5e-23, "450 K": 1.2e-20}, "its_activation_energy_near_300_K_eV": 0.15}}, "agreement_between_methods": {"the_level_lies": {"in the gap's lower half": "HSE06, DD-r²SCAN, HISS and r²SCAN"}, "the_lower_barrier_on_the_curves_is": {"the hole's": "DD-r²SCAN, HISS and r²SCAN"}, "the_electron's_capture_is": {"inverted": "HSE06, DD-r²SCAN, HISS and r²SCAN"}, "the_hole's_capture_is": {"inverted": "HSE06, DD-r²SCAN and HISS", "not inverted": "r²SCAN"}, "range_of_λ_among_the_hybrids_as_percent_of_its_mean": 2}, "atoms_in_HSE06": {"orbital_that_takes_the_carrier": "By Löwdin's projections at x = 0.5 and one k-point, which can make like atoms differ, it has 35% on Si3 (mostly p), 6% on Be1 (mostly p), 6% on Si4 (mostly p), 5% on Si2 (mostly p) and 5% on Si1 (mostly p), and 5% on the half of the atoms that is furthest from the defect.", "bonds_and_near_distances_that_change_most_Å_from_+4_to_+3": ["Si4–Be1 2.397 → 2.289", "Si3–C4 1.823 → 1.892", "Si1–C2 1.888 → 1.939", "Si2–Be1 2.326 → 2.274", "Si1–Be1 2.327 → 2.376", "Si8–C3 2.006 → 1.961"], "columns": "atom | place at x = 0, in Å from the defect's middle | move to x = 1, in Å | moments at x = 0 and 1, in μB | Bader charges likewise", "nearest_atoms": ["Be1 | 0.00 -0.89 -0.31 | -0.05 -0.01 -0.05 | 0.00 0.06 | 1.48 1.46", "C1 | -1.48 -1.76 0.28 | -0.02 -0.03 -0.01 | 0.00 0.03 | -3.04 -3.06", "C2 | 1.48 -1.76 0.28 | -0.02 0.05 0.00 | 0.00 0.00 | -3.04 -2.97", "C3 | 0.00 -0.91 -2.14 | -0.01 -0.03 -0.04 | 0.00 0.04 | -3.04 -3.08", "Si1 | 1.70 -0.04 1.03 | -0.08 0.11 0.00 | 0.00 0.08 | 2.40 2.32", "Si2 | -1.70 -0.05 1.03 | 0.03 0.00 -0.05 | 0.00 0.06 | 2.40 2.36", "Si3 | 0.00 2.92 1.03 | 0.06 -0.16 -0.01 | 0.00 0.25 | 2.59 2.22", "Si4 | 0.00 0.94 -1.87 | -0.03 -0.04 0.09 | 0.00 0.09 | 2.59 2.44", "Si5 | 0.00 -2.77 1.01 | 0.00 0.01 -0.01 | 0.00 0.00 | 2.86 2.85", "Si6 | 1.63 -1.83 -1.66 | -0.01 0.00 0.00 | 0.00 0.00 | 2.87 2.87", "Si7 | -1.63 -1.84 -1.66 | -0.01 -0.02 -0.01 | 0.00 0.01 | 2.87 2.87", "C4 | -1.55 3.54 0.30 | 0.03 -0.02 0.01 | 0.00 0.01 | -2.83 -2.81", "Si8 | 0.00 -0.91 -4.14 | 0.00 -0.01 0.00 | 0.00 0.01 | 2.84 2.85"]}, "curves_in_HSE06": {"columns": "x | Q in u½Å | the cell's energy in eV above its own minimum, of Be_C(+4) | of Be_C(+3). Brackets mark a point that the curve leaves out, as one charge's electrons are changing their state there or before it, and a dash one that wasn't obtained.", "points": ["-2.35 | -3.52 | 2.595 | –", "-1.71 | -2.57 | 1.396 | –", "-1.12 | -1.68 | 0.598 | –", "-0.54 | -0.81 | 0.140 | (0.754)", "0.00 | 0.00 | 0.000 | 0.415", "0.25 | 0.38 | 0.030 | 0.248", "0.50 | 0.75 | 0.120 | 0.114", "0.75 | 1.13 | 0.270 | 0.029", "1.00 | 1.50 | 0.479 | 0.000", "1.55 | 2.33 | 1.135 | 0.149", "2.10 | 3.15 | 2.035 | 0.607", "2.66 | 3.99 | 3.141 | 1.403", "3.25 | 4.88 | (4.457) | 2.600"]}, "host_crystal": {"primitive_cell_Å": ["3.0779 0.0000 0.0000", "-1.5390 2.6655 0.0000", "0.0000 0.0000 10.0772"], "supercell_matrix": [[0, 4, 0], [2, -1, -1], [-5, -2, 0]], "nearest_image_Å": 12.3, "means_over_directions_in_r²SCAN": {"optical_permittivity": 6.64, "static_permittivity": 10.0, "mean_longitudinal_optical_phonon_meV": 121}, "masses_of_one_band_and_valley_in_HSE06": {"electron": {"density_of_states": 0.35, "harmonic_mean": 0.34}, "hole": {"density_of_states": 1.6, "harmonic_mean": 0.68}}}, "notes_on_the_results": {"notes_with_values_in_HSE06_unless_they_name_another_method": ["In Be_C(+4), Be has left its site.", "In Be_C(+3), Be has left its site.", "In HSE06, DD-r²SCAN, HISS and r²SCAN the charge correction of Be_C(+4) is large or fits poorly, so the level is less sure."]}, "run_times": ["HSE06 relaxation and search for lower electronic states in our DFT code, 3 runs (160 atoms): 24 to 32 s each on one H200.", "HSE06 in our DFT code: both charges' relaxations, the points of both curves, and the searches for lower electronic states (160 atoms): 131 s on one H200.", "HSE06 relaxation of the perfect supercell, and band edges in the primitive cell, in our DFT code (160 atoms): 12 s on one H200.", "HSE06 electron–phonon couplings with the band edges in our DFT code (160 atoms): 99 s on one H200.", "DD-r²SCAN in our DFT code: both charges' relaxations, the points of both curves, and the searches for lower electronic states (160 atoms): 196 s on one H200.", "DD-r²SCAN relaxation of the perfect supercell, and band edges in the primitive cell, in our DFT code (160 atoms): 15 s on one H100.", "HISS in our DFT code: both charges' relaxations, the points of both curves, and the searches for lower electronic states (160 atoms): 192 s on one H200.", "HISS relaxation of the perfect supercell, and band edges in the primitive cell, in our DFT code (160 atoms): 33 s on one H200.", "r²SCAN in our DFT code: both charges' relaxations, the points of both curves, and the searches for lower electronic states (160 atoms): 616 s on 32 vCPUs (AMD EPYC).", "r²SCAN relaxation of the perfect supercell, and band edges in the primitive cell, in our DFT code (160 atoms): 17 s on 32 vCPUs (AMD EPYC)."]}